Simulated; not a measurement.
{"material": "amorphous SiO₂/largely crystalline HfO₂ with an oxide layer of 50% Gd and 50% Sm", "family": "dipole layers between amorphous silica and largely crystalline hafnia", "design": {"dopant": "Sm", "codopant": "Gd", "share": 50}, "added_cations_1e14_per_cm2": {"Gd": 3.63, "Sm": 3.63}, "method": "Learned potentials made this structure. NEP89 quenched the two films, and PET-MAD relaxed them, and then, with every mass set to 25 u, melted the middle of the stack at 5000 K, held it at 3200 K for 4.5 ps, cooled it to 1400 K in 9 ps and then to 100 K, and relaxed it. r²SCAN in VASP at 420 eV (PAW, Γ point, dipole correction) then relaxed it for up to 12 steps, towards 0.12 eV/Å. Atoms tagged 0 stayed where the potentials put them, and those tagged 2 moved as one body. A threshold shift is the vacuum step of a blank, which is the same stack with a layer of HfO₂, less this stack's. The learned potential is poor for open 4f shells, so it melted Y in place of Gd, and only the DFT relaxation tells the two apart. There Gd is trivalent, with its 4f electrons held in the core, so their levels are left out of the gap. The learned potential is poor for open 4f shells, so it melted Y in place of Sm, and only the DFT relaxation tells the two apart. There Sm is trivalent, with its 4f electrons held in the core, so their levels are left out of the gap. Our DFT code has no PAW file of Eu, Gd or Yb with 4f in the core, so VASP calculated these cells. The undoped ones are our DFT code's.", "check_against_measurements": "This method missed its check: for six elements, differences between mean shifts were 0.32 V off, where 0.25 was allowed and predicting no change gives 0.44. That supports a large change's direction, and not its size. The other quantities are unchecked. Measured with Gd alone, in other stacks: about −0.35 V from a cap of unknown dose, though +0.11 V without the gate's silicon overlayer (Caraveo-Frescas et al., Applied Physics Letters, 2012). No measured shift was compared for Sm.", "limits": "There is no silicon channel, gate metal or fixed charge, and the layer was put at the interface by hand. The potentials have no explicit long-range electrostatics. PET-MAD's energies favour large dipoles more than r²SCAN's do, so it probably exaggerates differences between layers. The slab's free faces can set its gap. The melt's height is fixed by an assumed volume for each oxide, which the added thickness mostly repeats.", "note": "This is one small glass. Its step scatters from glass to glass by 0.6 to 1.2 V, depending on the layer, so only the mean of many is a prediction. A state's shares are of its weight inside VASP's PAW spheres, and another division would give other shares.", "caution": "Some of these results are doubtful; see the notes after them.", "zero_of_the_shifts": "The blank only adds HfO₂ to HfO₂, which should shift nothing, yet its vacuum step lies 0.26 ± 0.05 V from that of the stack with no layer, for an unknown cause. So the zero of these shifts is unsure by about that much, and those from the blank were mostly more negative than the measured ones.", "threshold_shift_of_all_cells_V": {"mean": -0.564, "standard_error": 0.083, "cells": 127, "mean_from_the_stack_with_no_layer": -0.296}, "r2SCAN": {"vacuum_step_hafnia_less_silica_eV": 0.043, "slab_gap_eV": 3.816, "highest_filled_state_shares": {"Si": 0.0, "O": 0.94, "Hf": 0.06, "Gd": 0.0, "Sm": 0.0}, "lowest_empty_state_shares": {"Si": 0.33, "O": 0.49, "Hf": 0.03, "Gd": 0.08, "Sm": 0.07}, "threshold_shift_V": -2.065, "largest_force_left_eV_per_angstrom": 0.286, "dopants": {"Gd": {"effective_coordination_number": 5.45, "oxygen_bond_angstrom": 2.317, "share_of_its_oxygens_on_Si": 0.55, "share_of_its_oxygens_on_Hf": 0.64}, "Sm": {"effective_coordination_number": 5.7, "oxygen_bond_angstrom": 2.329, "share_of_its_oxygens_on_Si": 0.64, "share_of_its_oxygens_on_Hf": 0.45}}, "Si_O_Si_bridges": 38, "oxygens_on_one_Si": 20, "O_O_bonds": 0}, "structure_from_the_learned_potentials": {"cell_angstrom": [10.5, 10.5, 29.0], "elements": "Si O Si O Si O Si Si O O O Si O Si O O O Si O O O O Si O Si O O O O Si O O O O O O Si Si Si Si Si O O O O O Si O O O O O O O O O Si O O O Si Si O O O Si O Si O O Si Si O O Hf Hf O O Hf O Hf O O O O Hf Hf O Hf O Hf O O Hf O O O O O Hf O Hf O O O O Hf O O O O Hf O O Hf O O Hf Hf O O Hf O Hf Hf O Hf O O O Hf O O O Hf O O O O O O Hf Hf O O Gd O Gd Sm O Sm Sm O Sm O O Gd O O Gd O O O O", "tags": "01010000111111011111110110011001001011101000011110000010000101001101001012122112212112211222111221112121111122121111221112221212122122122212122211111111111111111111", "positions_angstrom": [[3.743, 9.258, 7.287], [4.618, 3.163, 11.08], [0.996, 9.025, 6.446], [0.726, 2.029, 11.345], [5.669, 6.847, 7.453], [3.729, 0.395, 7.501], [1.188, 6.043, 6.126], [9.689, 3.949, 5.895], [8.636, 4.428, 14.549], [2.658, 1.846, 9.803], [4.314, 9.425, 13.525], [8.754, 1.131, 9.386], [1.764, 7.144, 10.226], [2.4, 5.71, 10.914], [6.398, 7.084, 8.878], [0.495, 0.501, 16.663], [2.446, 3.774, 14.314], [5.759, 5.537, 15.959], [0.059, 4.278, 9.81], [8.851, 10.283, 10.274], [9.455, 1.417, 20.078], [2.864, 0.727, 14.951], [3.985, 4.706, 6.248], [1.292, 4.771, 11.816], [3.766, 0.442, 13.634], [5.349, 4.508, 5.322], [6.988, 3.467, 7.155], [9.598, 7.327, 14.301], [8.67, 2.412, 10.341], [10.188, 5.199, 8.56], [9.614, 4.097, 7.522], [1.542, 7.436, 13.689], [8.946, 6.193, 8.845], [3.477, 3.138, 6.486], [3.543, 5.957, 12.039], [4.702, 2.614, 8.568], [8.168, 3.547, 13.234], [8.572, 9.241, 11.521], [3.653, 3.116, 9.8], [4.295, 1.884, 7.183], [0.202, 3.578, 11.247], [2.595, 9.152, 6.138], [4.532, 5.652, 7.498], [8.241, 4.316, 5.189], [0.747, 9.041, 8.056], [2.915, 4.591, 9.763], [0.162, 8.351, 13.628], [8.031, 7.889, 10.787], [10.023, 8.86, 12.205], [8.18, 1.117, 6.151], [0.695, 7.567, 5.779], [9.844, 1.242, 8.161], [0.072, 10.287, 5.957], [0.232, 5.026, 5.309], [1.615, 9.956, 10.394], [2.716, 5.594, 5.722], [6.854, 4.629, 6.004], [5.634, 1.477, 6.371], [7.288, 1.22, 8.562], [9.576, 3.804, 12.402], [9.772, 1.103, 6.509], [10.198, 0.43, 15.233], [5.046, 8.304, 6.95], [3.22, 8.6, 8.68], [7.237, 5.339, 10.524], [7.682, 6.66, 9.786], [6.85, 6.189, 6.514], [1.754, 8.643, 9.381], [0.929, 5.877, 7.737], [10.278, 2.436, 5.711], [1.947, 0.968, 10.977], [7.044, 1.832, 7.066], [9.018, 3.4, 17.803], [2.99, 2.94, 21.798], [8.354, 3.013, 15.984], [1.742, 6.432, 23.384], [5.845, 4.687, 23.808], [1.714, 1.05, 20.125], [3.346, 10.164, 19.507], [0.595, 4.683, 23.811], [1.742, 2.934, 23.384], [3.791, 8.054, 16.043], [8.24, 2.934, 21.798], [7.894, 2.061, 13.89], [6.521, 4.124, 16.289], [9.654, 8.182, 22.28], [6.992, 2.935, 23.385], [4.231, 4.65, 20.083], [2.629, 2.779, 19.676], [0.598, 8.183, 23.805], [4.404, 8.186, 22.28], [5.519, 9.936, 21.995], [1.667, 4.574, 19.848], [6.928, 0.338, 14.334], [0.175, 8.327, 16.602], [0.597, 1.185, 23.807], [8.239, 6.438, 21.798], [6.793, 1.968, 18.838], [1.501, 6.547, 18.447], [5.426, 8.052, 17.277], [3.038, 4.688, 23.756], [8.072, 6.411, 19.634], [0.268, 6.431, 21.995], [3.45, 3.167, 17.824], [5.29, 9.777, 18.415], [3.833, 8.056, 19.874], [7.047, 0.182, 17.889], [9.445, 7.892, 20.166], [0.27, 2.935, 21.994], [2.988, 9.934, 21.797], [0.932, 2.642, 18.311], [9.655, 4.683, 22.281], [4.234, 1.369, 20.147], [6.988, 4.676, 19.593], [0.283, 0.703, 18.76], [6.645, 6.884, 15.828], [8.289, 1.188, 23.756], [1.741, 9.933, 23.381], [0.09, 7.95, 18.52], [6.568, 9.434, 16.145], [1.337, 9.374, 19.01], [9.655, 1.185, 22.28], [5.846, 1.185, 23.81], [6.99, 6.436, 23.383], [8.258, 3.038, 19.728], [3.039, 8.185, 23.755], [3.005, 6.192, 19.758], [3.038, 1.186, 23.749], [6.981, 7.598, 18.503], [8.286, 4.686, 23.753], [4.404, 4.686, 22.281], [8.9, 9.98, 18.141], [8.29, 8.185, 23.756], [8.238, 9.936, 21.799], [0.263, 4.686, 18.295], [5.518, 2.935, 21.996], [2.989, 6.435, 21.798], [5.847, 8.188, 23.807], [5.119, 1.405, 13.759], [0.266, 9.934, 21.994], [9.323, 6.293, 17.978], [4.406, 1.185, 22.279], [6.992, 9.935, 23.385], [5.518, 6.437, 21.993], [2.877, 0.41, 17.732], [8.544, 8.041, 16.083], [7.555, 9.868, 12.649], [4.386, 3.789, 13.228], [6.736, 3.386, 10.322], [0.705, 4.537, 16.324], [2.042, 2.516, 16.215], [3.761, 7.379, 13.86], [9.512, 4.695, 20.101], [2.143, 9.488, 16.278], [0.619, 9.828, 14.347], [4.858, 5.472, 14.604], [0.591, 5.084, 14.255], [8.781, 10.168, 15.106], [7.152, 1.418, 16.242], [5.43, 3.773, 18.348], [4.934, 5.866, 17.371], [10.12, 2.056, 15.087], [6.759, 3.816, 12.536], [2.906, 0.854, 12.276]]}, "structure_after_r2SCAN": {"cell_angstrom": [10.5, 10.5, 29.0], "elements": "Si O Si O Si O Si Si O O O Si O Si O O O Si O O O O Si O Si O O O O Si O O O O O O Si Si Si Si Si O O O O O Si O O O O O O O O O Si O O O Si Si O O O Si O Si O O Si Si O O Hf Hf O O Hf O Hf O O O O Hf Hf O Hf O Hf O O Hf O O O O O Hf O Hf O O O O Hf O O O O Hf O O Hf O O Hf Hf O O Hf O Hf Hf O Hf O O O Hf O O O Hf O O O O O O Hf Hf O O Gd O Gd Sm O Sm Sm O Sm O O Gd O O Gd O O O O", "tags": "01010000111111011111110110011001001011101000011110000010000101001101001012122112212112211222111221112121111122121111221112221212122122122212122211111111111111111111", "positions_angstrom": [[3.743, 9.258, 7.287], [4.508, 3.122, 11.046], [0.996, 9.025, 6.446], [0.854, 2.037, 11.397], [5.669, 6.847, 7.453], [3.729, 0.395, 7.501], [1.188, 6.043, 6.126], [9.689, 3.949, 5.895], [8.541, 4.346, 14.464], [2.598, 1.853, 9.672], [4.889, 9.623, 13.545], [8.766, 1.031, 9.374], [1.738, 7.144, 10.171], [2.414, 5.721, 10.833], [6.398, 7.084, 8.878], [0.456, 0.398, 16.411], [2.372, 3.659, 14.026], [5.558, 5.381, 16.064], [0.03, 4.2, 9.764], [8.798, 10.083, 10.075], [9.56, 1.254, 19.755], [2.876, 0.569, 14.65], [3.985, 4.706, 6.248], [1.283, 4.818, 11.71], [3.945, 0.478, 13.468], [5.349, 4.508, 5.322], [6.988, 3.467, 7.155], [9.744, 7.194, 13.953], [8.719, 2.221, 10.431], [10.188, 5.199, 8.56], [9.614, 4.097, 7.522], [1.758, 7.684, 13.516], [8.946, 6.193, 8.845], [3.477, 3.138, 6.486], [3.602, 5.969, 11.888], [4.702, 2.614, 8.568], [8.143, 3.458, 13.128], [8.579, 9.136, 11.41], [3.592, 3.124, 9.747], [4.295, 1.884, 7.183], [0.239, 3.552, 11.218], [2.595, 9.152, 6.138], [4.532, 5.652, 7.498], [8.241, 4.316, 5.189], [0.747, 9.041, 8.056], [2.879, 4.599, 9.659], [0.259, 8.35, 13.388], [7.97, 7.739, 10.84], [10.085, 8.796, 11.959], [8.18, 1.117, 6.151], [0.695, 7.567, 5.779], [9.844, 1.242, 8.161], [0.072, 10.287, 5.957], [0.232, 5.026, 5.309], [1.589, 9.966, 10.336], [2.716, 5.594, 5.722], [6.854, 4.629, 6.004], [5.634, 1.477, 6.371], [7.288, 1.22, 8.562], [9.601, 3.775, 12.362], [9.772, 1.103, 6.509], [10.089, 0.362, 15.022], [5.046, 8.304, 6.95], [3.22, 8.6, 8.68], [7.189, 5.208, 10.363], [7.655, 6.579, 9.768], [6.85, 6.189, 6.514], [1.744, 8.64, 9.37], [0.929, 5.877, 7.737], [10.278, 2.436, 5.711], [2.005, 0.949, 10.902], [7.044, 1.832, 7.066], [9.063, 3.347, 17.472], [3.108, 2.815, 21.417], [8.173, 2.881, 15.807], [1.859, 6.307, 23.003], [5.962, 4.562, 23.427], [1.806, 0.894, 19.825], [3.419, 10.12, 19.119], [0.712, 4.558, 23.429], [1.859, 2.81, 23.003], [3.921, 7.972, 15.89], [8.357, 2.809, 21.417], [7.813, 1.966, 13.731], [6.312, 3.936, 16.256], [9.771, 8.057, 21.899], [7.109, 2.81, 23.004], [4.282, 4.433, 19.822], [2.583, 2.702, 19.401], [0.715, 8.058, 23.423], [4.521, 8.062, 21.899], [5.636, 9.811, 21.613], [1.755, 4.536, 19.51], [6.824, 0.176, 14.202], [0.179, 8.13, 16.238], [0.714, 1.06, 23.426], [8.356, 6.313, 21.416], [7.044, 1.674, 18.646], [1.523, 6.462, 18.122], [5.339, 7.929, 17.358], [3.155, 4.563, 23.375], [8.115, 6.255, 19.343], [0.385, 6.306, 21.613], [3.4, 3.149, 17.569], [5.35, 9.809, 18.219], [3.976, 7.902, 19.156], [7.194, -0.095, 17.669], [9.53, 7.726, 19.842], [0.387, 2.81, 21.613], [3.106, 9.809, 21.415], [0.894, 2.557, 18.104], [9.772, 4.558, 21.9], [4.317, 1.379, 19.706], [7.08, 4.48, 19.253], [0.385, 0.568, 18.471], [6.546, 6.652, 15.952], [8.406, 1.063, 23.375], [1.858, 9.808, 23.0], [0.098, 7.885, 18.194], [6.617, 9.215, 16.031], [1.465, 9.239, 18.568], [9.772, 1.06, 21.899], [5.964, 1.06, 23.428], [7.108, 6.311, 23.002], [8.427, 2.904, 19.384], [3.156, 8.06, 23.374], [3.19, 6.002, 19.2], [3.156, 1.062, 23.368], [6.983, 7.589, 18.461], [8.403, 4.561, 23.372], [4.521, 4.561, 21.9], [9.067, 9.673, 17.877], [8.407, 8.06, 23.375], [8.356, 9.811, 21.418], [0.322, 4.65, 18.011], [5.635, 2.81, 21.614], [3.106, 6.31, 21.416], [5.964, 8.063, 23.426], [5.131, 1.59, 13.662], [0.383, 9.809, 21.613], [9.318, 6.22, 17.658], [4.524, 1.06, 21.897], [7.11, 9.81, 23.004], [5.635, 6.312, 21.612], [2.891, 0.424, 17.412], [8.52, 7.79, 15.803], [7.589, 9.797, 12.51], [4.389, 3.767, 13.193], [6.688, 3.201, 10.252], [0.785, 4.496, 16.105], [2.016, 2.392, 15.958], [4.038, 7.425, 13.709], [9.606, 4.588, 19.765], [2.124, 9.305, 15.979], [0.527, 9.854, 14.084], [4.718, 5.414, 14.663], [0.5, 5.027, 14.076], [8.702, 10.044, 14.929], [7.073, 1.226, 16.071], [5.439, 3.22, 18.34], [4.697, 5.764, 17.458], [9.984, 1.988, 14.932], [6.758, 3.833, 12.443], [3.131, 0.678, 12.037]]}, "notes_on_the_results": {"known_limit": "Where our DFT code holds a lanthanide's 4f shell in the core, it uses pslibrary's PAW files with an added f projector. That projector was set by agreement with VASP, so a repeat in VASP isn't wholly independent. "}, "run_times": ["melt and quench of 2 cells with the learned potential PET-MAD, 64 runs (164 atoms): 3,923 to 6,856 s each on 4 vCPUs (AMD EPYC).", "r²SCAN relaxation in VASP, 127 runs (164 atoms): 1,276 to 7,498 s each on 16 vCPUs (AMD EPYC, Intel Xeon).", "HSE06 single point in VASP, 4 runs (164 atoms): 1,474 to 2,266 s each on 16 vCPUs (AMD EPYC)."]}